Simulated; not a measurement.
{"formula": "Ba2In3Sn", "space_group": "Cm", "property": "plasma frequency and Fermi velocity", "method": {"name": "r²SCAN", "program": "The DFT code and BoltzTraP2 26.3.1", "known_error": "In our tests on 28 metals, its plasma frequencies missed the measured ones by 13% in the median and were mostly too high, most of all in the magnets Fe and FeSn, at 1.7 and 2.6 times the measured."}, "notes": ["BoltzTraP2 interpolated the bands from 296 irreducible k-points. The sums over the Fermi surface are at 300 K, without spin–orbit coupling. The plasma frequency is Drude's, unscreened. All electrons are taken to have one mean free path λ, which isn't calculated. Correlations that make electrons heavier are left out."], "structure": {"cell": {"a": 12.363, "b": 4.962, "c": 8.301, "beta": 128.23}, "sites": [["Ba", "2a", 0, 0, 0], ["Ba", "2a", 0.113, 0, 0.6381], ["In", "2a", 0.3733, 0, 0.575], ["In", "2a", 0.41, 0, 0.2499], ["In", "2a", 0.7105, 0, 0.3999], ["Sn", "2a", 0.7371, 0, 0.0593]], "relaxed_in": "r²SCAN", "starting_structure": "a calculated one from the Alexandria database"}, "values": {"plasma_frequency_eV": 2.29, "rms_fermi_velocity_1e5_m_per_s": 4.23, "resistivity_times_mean_free_path_1e-16_ohm_m2": 41.3, "lowest_plasma_frequency_eV": 1.85, "highest_plasma_frequency_eV": 2.59, "resistivity_times_mean_free_path_along_best_axis_1e-16_ohm_m2": 33.3, "resistivity_times_mean_free_path_along_worst_axis_1e-16_ohm_m2": 54.3}, "ground_state": {"method": "r²SCAN", "program": "dft", "energy_above_hull_meV_per_atom": 43, "magnetic_order": "none"}, "notes_on_the_results": {"notes": ["The plasma frequency is 2.59 eV along b, 2.37 at 2° from the normal to the bc plane and 1.85 at 2° from c, with a root mean square of 2.29. On their own k-mesh, these sums have 0.37 states per eV and atom at the Fermi level.", "The resistivity times λ is 33.3 × 10⁻¹⁶ Ω m² along b, 41.4 at 10° from the normal to the bc plane and 54.3 at 10° from c, with a harmonic mean of 41.3."]}, "run_times": {"this_property": ["r²SCAN single point with band energies, 3 runs (6 atoms, 240 k-points): from 11 s (bands at 296 k-points) to 15 s (bands at 320 k-points) on 16 vCPUs (AMD EPYC), summing to 39 s.", "BoltzTraP2, band interpolation and Boltzmann transport, 2 runs (6 atoms, 4 bands): 2 s (116 irreducible k-points) and 3 s (296 irreducible k-points) on 4 vCPUs (AMD EPYC).", "Together these used 11 vCPU-minutes."]}}